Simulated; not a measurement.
{"title": "Inhibitor's displacement, on α-cristobalite SiO₂(101) with 4.9 single silanols per nm²: first SiMe₃(NMe₂) binds at O–H and loses NMe₂ as HNMe₂; and in this step MoO₂Cl₂ displaces the grafted silyl group, which leaves with Cl", "sort": "inhibitor's displacement", "process": "Steps of this sort occur in area-selective deposition. These molecules and this surface are one of many combinations that were calculated for comparison, and need not be a working process.", "equation": "O–SiMe₃* + MoO₂Cl₂ → O–MoO₂Cl* + SiMe₃Cl", "notation": "A star marks what is bound to the surface. The atoms before a grafted atom count the surface's hydrogens that its ligands have taken, and it may be bonded to more. Me is methyl and NMe₂ is dimethylamido.", "surface": "α-cristobalite SiO₂(101) with 4.9 single silanols per nm², carrying the product of O–H* + SiMe₃(NMe₂) → O–SiMe₃* + HNMe₂. Its Si atom is bonded to one O of the face's own", "molecules": ["SiMe₃(NMe₂), (dimethylamino)trimethylsilane (DMATMS)", "MoO₂Cl₂, dichlorodioxomolybdenum"], "method": {"slab": "The slab was cut from the bulk crystal, with two sheets of tetrahedra. Its lowest layers are held at the bulk's places, and their cut bonds are capped with H. Its top was annealed with the learned potential PET-MAD-S 1.6, and r²SCAN+rVV10 then chose among several forms. The cell has r²SCAN+rVV10's own lattice constants. For this record DFT relaxed all but the 40 held atoms of the slab's 124 (Si₃₃C₃H₂₄O₆₄), in a periodic cell of 12.86 by 12.86 Å at 99° (1.63 nm²) that is 25 Å high.", "dft": "Plane-wave PAW DFT in our DFT code, with a cutoff of 540 eV (around which the plane waves fade out), the Γ point alone, Gaussian smearing of 0.01 eV and a dipole correction. Each gas is one molecule in a box, at the same cutoff. Structures were converged on r²SCAN+rVV10's own forces, to 0.03 eV/Å unless a doubt says otherwise, by our optimiser, in which a learned potential only chooses the next point. Each energy is then a single point with a search for lower electronic states, magnetic ones included. The values in HSE06-D3(BJ), rev-vdW-DF2, RPBE and ωB97M-V are such single points on r²SCAN+rVV10's structures, and not those methods' own minima or saddles. RPBE has no dispersion term, so can put a state that dispersion binds, as it does a large adsorbed molecule, far too high.", "search": "Paths were searched with the potential PET-MAD (PET-MAD-S 1.6, learned from r²SCAN without spin), with D3(BJ) added. From 2 choices of reacting atoms it relaxed 224 poses with the bonds half made, tried to climb from 44 of them to saddles, and drove the bonds from 20 other starts, and found 43 paths, repeats included. A second learned potential made 151 further searches for saddles and relaxed 200 poses of the adsorbed gas. The path that is given began as the second potential's proposal. 6 of the lowest paths were then tried in DFT. The record gives one that runs downhill from the gas if there is one, and otherwise the lowest, preferring those without side reactions. Each saddle has a negative curvature in DFT, and was followed down on both sides. A lower path, or another reaction altogether, may exist. Any barrier between the gas and the path's start wasn't searched for in DFT.", "zero_point_terms": "They are harmonic, from the vibrations of 20 atoms at and around the reacting bonds, with all the others held. Each is for r²SCAN+rVV10's own states, and needn't suit a method whose value is between others.", "warnings": "The optimiser's points go through the program's interface for dynamics, which can warn of a trajectory's energy whenever the search jumps to an unrelated structure. A real change of electronic state at a given structure shows against its single point, and is then listed as a doubt."}, "known_errors": ["This sort of step hasn't been checked against measurements. Where 17 of our saddles' energies from the gas were set against experiments, mostly for small molecules on silicon and metals, r²SCAN+rVV10 was off by 0.38 eV on average (70% of their mean size), and too low in 16. On the same structures the error was 0.30 eV (55%) in rev-vdW-DF2, 0.28 eV (51%) in RPBE.", "In 97 random steps of this kind, searched with one potential, a second search with twice the tries found a path more than 0.1 eV lower, or one with no barrier, in 16, where barriers averaged 0.9 eV. Three slower ones hadn't ended, and neither search can find a mechanism that wasn't among its routes.", "On our structures, mostly of non-metals, VASP's single points repeated 133 of r²SCAN+rVV10's barriers to 0.008 eV on average (1% of their mean size), and 159 reaction energies to 0.012 eV (1%). A finer k-mesh moved such values by under 0.01 eV on average (under 1%), and by 0.17 eV at most.", "Energies are electronic ones, extrapolated to no smearing, with no zero-point, thermal or entropy terms and no spin–orbit coupling. They hold for this slab and coverage, and the slab's size wasn't varied for this case."], "reacting_bonds": {"site_and_mechanism": "across the silyl group's Si–O bond", "bonds_to_form": ["Mo125–O98", "Si112–Cl128"], "bonds_to_break": ["Si112–O98"], "bonds_free_to_break_or_stay": ["Mo125–Cl128"]}, "outcome": "One saddle was found on the path.", "values": [{"quantity": "barrier", "definition": "The energy of the saddle less that of the adsorbed complex. The path itself starts 0.13 eV above the latter, and no barrier between those two was calculated.", "eV": {"r²SCAN+rVV10": 1.99, "HSE06-D3(BJ)": 2.14, "rev-vdW-DF2": 1.95, "RPBE": 2.58, "ωB97M-V": 1.94}, "agreement": "The slab's 4 methods with dispersion span 0.20 eV, or 10% of r²SCAN+rVV10's value.", "zero_point_term_to_add_eV": {"r²SCAN+rVV10": 0.02}}, {"quantity": "saddle's energy from the gas", "definition": "The energy of the saddle less that of the reactants apart. It's negative where the saddle lies below the gas's level.", "eV": {"r²SCAN+rVV10": 1.28, "HSE06-D3(BJ)": 1.37, "rev-vdW-DF2": 1.42, "RPBE": 2.93, "ωB97M-V": 1.25}, "agreement": "The slab's 4 methods with dispersion agree on the sign, and span 0.17 eV, or 13% of r²SCAN+rVV10's value. RPBE, without dispersion, has the same sign as r²SCAN+rVV10.", "zero_point_term_to_add_eV": {"r²SCAN+rVV10": 0.04}}, {"quantity": "reverse barrier", "definition": "The energy of the saddle less that of the path's end.", "eV": {"r²SCAN+rVV10": 1.68, "HSE06-D3(BJ)": 1.82, "rev-vdW-DF2": 1.67, "RPBE": 2.25, "ωB97M-V": 1.66}, "agreement": "The slab's 4 methods with dispersion span 0.16 eV, or 10% of r²SCAN+rVV10's value.", "zero_point_term_to_add_eV": {"r²SCAN+rVV10": 0.02}}, {"quantity": "largest rise", "definition": "Each method's own largest rise from one state to a later one, between the reactants and the products, among the states that it calculated. In r²SCAN+rVV10 it's from the adsorbed complex to the saddle.", "eV": {"r²SCAN+rVV10": 1.99, "HSE06-D3(BJ)": 2.14, "rev-vdW-DF2": 1.95, "RPBE": 2.93, "ωB97M-V": 1.94}, "agreement": "The slab's 4 methods with dispersion span 0.20 eV, or 10% of r²SCAN+rVV10's value.", "zero_point_term_to_add_eV": {"r²SCAN+rVV10": 0.02}}, {"quantity": "adsorption energy", "definition": "The energy of the adsorbed complex less that of the reactants apart. It's negative where the gas binds, before it reacts. Only places near the reacting sites were searched.", "eV": {"r²SCAN+rVV10": -0.7, "HSE06-D3(BJ)": -0.77, "rev-vdW-DF2": -0.53, "RPBE": 0.35, "ωB97M-V": -0.69}, "agreement": "The slab's 4 methods with dispersion agree on the sign, and span 0.24 eV, or 34% of r²SCAN+rVV10's value. RPBE, without dispersion, has the opposite sign to r²SCAN+rVV10.", "zero_point_term_to_add_eV": {"r²SCAN+rVV10": 0.02}}, {"quantity": "reaction energy", "definition": "The energy of the products apart less that of the reactants apart. It's negative where the step releases energy. The surface after was relaxed from this path's end, and may not be in its lowest form.", "eV": {"r²SCAN+rVV10": 0.17, "HSE06-D3(BJ)": 0.15, "rev-vdW-DF2": 0.23, "RPBE": 0.18, "ωB97M-V": 0.18}, "agreement": "The slab's 4 methods with dispersion agree on the sign, and span 0.08 eV, or 47% of r²SCAN+rVV10's value. RPBE, without dispersion, has the same sign as r²SCAN+rVV10.", "zero_point_term_to_add_eV": {"r²SCAN+rVV10": -0.01}}, {"quantity": "reaction energy before anything leaves", "definition": "The energy of the path's end less that of the reactants apart.", "eV": {"r²SCAN+rVV10": -0.4, "HSE06-D3(BJ)": -0.45, "rev-vdW-DF2": -0.25, "RPBE": 0.68, "ωB97M-V": -0.41}, "agreement": "The slab's 4 methods with dispersion agree on the sign, and span 0.20 eV, or 50% of r²SCAN+rVV10's value. RPBE, without dispersion, has the opposite sign to r²SCAN+rVV10.", "zero_point_term_to_add_eV": {"r²SCAN+rVV10": 0.02}}, {"quantity": "desorption energy of what leaves", "definition": "The energy of the products apart less that of the path's end. It includes the surface's relaxation afterwards, and no barrier to it was searched for.", "eV": {"r²SCAN+rVV10": 0.57, "HSE06-D3(BJ)": 0.6, "rev-vdW-DF2": 0.48, "RPBE": -0.5, "ωB97M-V": 0.59}, "agreement": "The slab's 4 methods with dispersion agree on the sign, and span 0.12 eV, or 21% of r²SCAN+rVV10's value. RPBE, without dispersion, has the opposite sign to r²SCAN+rVV10.", "zero_point_term_to_add_eV": {"r²SCAN+rVV10": -0.03}}], "rate_constants": {"about": "log₁₀ of rates in s⁻¹ over one saddle at one site, by harmonic transition-state theory. Each takes its method's energies, and r²SCAN+rVV10's quantum vibrations of the atoms that the zero-point terms cover, with those under 50 cm⁻¹ raised to that. The spread is that of the methods with dispersion. It isn't the whole error, since tunnelling, other paths, anharmonic motion and the other atoms' entropy are left out. None is given where a barrier is too low for the theory, or from a molecule that the method binds by under 3kT. They haven't been checked against measurements, and aren't rates of growth or etching.", "tables": [{"of": "From the gas over the saddle. It's for a free site and an ideal gas at 1 Torr, and holds while adsorbed molecules mostly desorb again. None is given where they would mostly fill the site.", "rates": [{"celsius": 100, "log10_per_second": {"r²SCAN+rVV10": -19.6, "HSE06-D3(BJ)": -20.8, "rev-vdW-DF2": -21.4, "RPBE": -41.9, "ωB97M-V": -19.2}, "spread_in_decades": 2.2}, {"celsius": 200, "log10_per_second": {"r²SCAN+rVV10": -15.8, "HSE06-D3(BJ)": -16.7, "rev-vdW-DF2": -17.2, "RPBE": -33.3, "ωB97M-V": -15.4}, "spread_in_decades": 1.8}, {"celsius": 300, "log10_per_second": {"r²SCAN+rVV10": -13.2, "HSE06-D3(BJ)": -14.0, "rev-vdW-DF2": -14.4, "RPBE": -27.7, "ωB97M-V": -12.9}, "spread_in_decades": 1.5}, {"celsius": 400, "log10_per_second": {"r²SCAN+rVV10": -11.4, "HSE06-D3(BJ)": -12.0, "rev-vdW-DF2": -12.4, "RPBE": -23.7, "ωB97M-V": -11.2}, "spread_in_decades": 1.2}]}, {"of": "From the adsorbed complex over the saddle. The molecule can desorb instead, so this doesn't rank gases by how readily they react.", "rates": [{"celsius": 100, "log10_per_second": {"r²SCAN+rVV10": -15.9, "HSE06-D3(BJ)": -18.0, "rev-vdW-DF2": -15.4, "RPBE": null, "ωB97M-V": -15.3}, "spread_in_decades": 2.7}, {"celsius": 200, "log10_per_second": {"r²SCAN+rVV10": -10.3, "HSE06-D3(BJ)": -11.9, "rev-vdW-DF2": -9.8, "RPBE": null, "ωB97M-V": -9.7}, "spread_in_decades": 2.2}, {"celsius": 300, "log10_per_second": {"r²SCAN+rVV10": -6.6, "HSE06-D3(BJ)": -7.9, "rev-vdW-DF2": -6.2, "RPBE": null, "ωB97M-V": -6.1}, "spread_in_decades": 1.8}, {"celsius": 400, "log10_per_second": {"r²SCAN+rVV10": -4.0, "HSE06-D3(BJ)": -5.1, "rev-vdW-DF2": -3.7, "RPBE": null, "ωB97M-V": -3.6}, "spread_in_decades": 1.5}]}, {"of": "Backwards from the path's end over the saddle. The molecule can desorb instead, so this doesn't rank gases by how readily they react.", "rates": [{"celsius": 100, "log10_per_second": {"r²SCAN+rVV10": -11.7, "HSE06-D3(BJ)": -13.5, "rev-vdW-DF2": -11.4, "RPBE": null, "ωB97M-V": -11.3}, "spread_in_decades": 2.2}, {"celsius": 200, "log10_per_second": {"r²SCAN+rVV10": -6.9, "HSE06-D3(BJ)": -8.3, "rev-vdW-DF2": -6.7, "RPBE": null, "ωB97M-V": -6.6}, "spread_in_decades": 1.7}, {"celsius": 300, "log10_per_second": {"r²SCAN+rVV10": -3.7, "HSE06-D3(BJ)": -4.9, "rev-vdW-DF2": -3.6, "RPBE": null, "ωB97M-V": -3.5}, "spread_in_decades": 1.4}, {"celsius": 400, "log10_per_second": {"r²SCAN+rVV10": -1.5, "HSE06-D3(BJ)": -2.6, "rev-vdW-DF2": -1.4, "RPBE": null, "ωB97M-V": -1.3}, "spread_in_decades": 1.3}]}]}, "notes": ["A separate search over sites and conformers found no product of this equation alone that lies more than 0.05 eV below this path's."], "states": {"about": "All of these are r²SCAN+rVV10's, unless a key names another method. An atom's number is its place in the cell, and a bonded neighbour is any atom within about 1.3 times the sum of the covalent radii, which at a saddle can be a mere contact. Energies count from the surface before the step, with any arriving gas far away. An imaginary wavenumber is from DFT's curvature along a direction that the optimiser's model gave, so its size is a lower limit. A slab's gap and edges are those of the whole thin slab at its k-points, surface states and underside included, so they aren't the material's own. Where a molecule has no bound empty level, its LUMO is a state of its box. The dipole is the whole cell's, and is positive where its positive end is on top.", "in_order": [{"state": "the surface before the step", "is": "a minimum", "lengths_Å": {"Si112–O98": 1.67}, "bonded_neighbours_Å": {"O98": "Si74 1.60, Si112 1.67", "Si112": "O98 1.67, C121 1.86, C117 1.86, C113 1.86"}, "bader_charges_e": {"O98": -1.69, "Si112": 3.05}, "gap_eV": {"r²SCAN+rVV10": 5.97, "HSE06-D3(BJ)": 6.82}, "band_edges_from_the_vacuum_eV": {"r²SCAN+rVV10": {"highest_filled": -7.32, "lowest_empty": -1.35}, "HSE06-D3(BJ)": {"highest_filled": -7.99, "lowest_empty": -1.17}}, "dipole_e_Å": 0.13}, {"state": "the arriving gas", "is": "a molecule of MoO₂Cl₂", "lengths_Å": {"Mo125–Cl128": 2.25}, "bonded_neighbours_Å": {"Mo125": "O126 1.68, O127 1.68, Cl129 2.25, Cl128 2.25", "Cl128": "Mo125 2.25"}, "bader_charges_e": {"Mo125": 2.46, "Cl128": -0.48}, "homo_lumo_gap_eV": {"r²SCAN+rVV10": 4.18, "HSE06-D3(BJ)": 5.28}}, {"state": "the adsorbed complex", "is": "a minimum off the path, the lowest that was found with the gas whole, which may lie at another site", "energy_eV": -0.7, "lengths_Å": {"Mo125–Cl128": 2.25, "Mo125–O105": 2.57, "O126–H103": 1.92}, "bonded_neighbours_Å": {"H103": "O100 0.96", "O105": "H109 0.96, Si82 1.66", "Mo125": "O127 1.67, O126 1.70, Cl128 2.25, Cl129 2.27", "O126": "Mo125 1.70", "Cl128": "Mo125 2.25"}, "bader_charges_e": {"H103": 0.64, "O105": -1.44, "Mo125": 2.5, "O126": -0.85, "Cl128": -0.45, "sum over the atoms from the gas": -0.01}, "gap_eV": {"r²SCAN+rVV10": 2.89, "HSE06-D3(BJ)": 3.84}, "dipole_e_Å": 0.02}, {"state": "the path's start", "is": "a minimum", "energy_eV": -0.57, "lengths_Å": {"Mo125–O98": 4.5, "Si112–Cl128": 4.45, "Si112–O98": 1.67, "Mo125–Cl128": 2.28}, "other_bonds_since_the_reactants": "O104–Mo125 formed"}, {"state": "the saddle", "is": "a saddle", "energy_eV": 1.28, "lengths_Å": {"Mo125–O98": 2.08, "Si112–Cl128": 2.58, "Si112–O98": 2.38, "Mo125–Cl128": 2.52}, "angles_deg": {"Si112–O98–Mo125": 103, "Cl128–Mo125–O98": 74, "O98–Si112–Cl128": 69, "Mo125–Cl128–Si112": 87}, "imaginary_wavenumber_per_cm": 159, "bonded_neighbours_Å": {"O98": "Si74 1.65, Mo125 2.08", "Si112": "C117 1.85, C121 1.85, C113 1.86, Cl128 2.58", "Mo125": "O126 1.68, O127 1.70, O98 2.08, O104 2.50, Cl129 2.30, Cl128 2.52", "Cl128": "Mo125 2.52, Si112 2.58"}, "bader_charges_e": {"O98": -1.49, "Si112": 2.82, "Mo125": 2.61, "Cl128": -0.65}, "gap_eV": {"r²SCAN+rVV10": 3.33, "HSE06-D3(BJ)": 4.3}, "dipole_e_Å": -0.07, "other_bonds_since_the_reactants": "O104–Mo125 formed"}, {"state": "the path's end", "is": "a minimum", "energy_eV": -0.4, "lengths_Å": {"Mo125–O98": 1.88, "Si112–Cl128": 2.14, "Si112–O98": 4.41, "Mo125–Cl128": 3.07}, "bonded_neighbours_Å": {"O98": "Si74 1.62, Mo125 1.88", "Si112": "C117 1.85, C121 1.85, C113 1.85, Cl128 2.14", "Mo125": "O126 1.68, O127 1.69, O98 1.88, O104 2.55, Cl129 2.32", "Cl128": "Si112 2.14"}, "bader_charges_e": {"O98": -1.4, "Si112": 2.93, "Mo125": 2.64, "Cl128": -0.79}, "gap_eV": {"r²SCAN+rVV10": 4.03, "HSE06-D3(BJ)": 4.97}, "dipole_e_Å": 0.05, "other_bonds_since_the_reactants": "O104–Mo125 formed"}, {"state": "the surface after the step", "is": "a minimum", "lengths_Å": {"Mo125–O98": 1.86}, "bonded_neighbours_Å": {"O98": "Si74 1.63, Mo125 1.86", "Mo125": "O126 1.67, O127 1.70, O98 1.86, Cl129 2.28"}, "bader_charges_e": {"O98": -1.38, "Mo125": 2.63}, "gap_eV": {"r²SCAN+rVV10": 4.3, "HSE06-D3(BJ)": 5.5}, "band_edges_from_the_vacuum_eV": {"r²SCAN+rVV10": {"highest_filled": -8.37, "lowest_empty": -4.07}, "HSE06-D3(BJ)": {"highest_filled": -9.28, "lowest_empty": -3.77}}, "dipole_e_Å": -0.25}, {"state": "the leaving gas", "is": "a molecule of SiC₃H₉Cl", "lengths_Å": {"Si112–Cl128": 2.08}, "bonded_neighbours_Å": {"Si112": "C117 1.86, C113 1.86, C121 1.86, Cl128 2.08", "Cl128": "Si112 2.08"}, "bader_charges_e": {"Si112": 2.96, "Cl128": -0.81}, "homo_lumo_gap_eV": {"r²SCAN+rVV10": 7.08, "HSE06-D3(BJ)": 7.35}}]}, "structures": {"about": "Positions in Å of the reacting groups and the atoms that hold them, with the vacuum along +z. The slab is periodic in its plane, so two bonded atoms may be printed a cell apart. The minima and saddles are r²SCAN+rVV10's.", "the path's start": "Si74 1.21 10.50 12.44; O98 1.15 10.93 13.99; O104 4.96 11.75 14.31; Si112 0.84 10.09 15.39; C113 2.25 8.90 15.68; H114 2.16 8.04 15.01; H115 3.21 9.39 15.50; H116 2.25 8.53 16.71; C117 -0.74 9.12 15.21; H118 -0.85 8.43 16.05; H119 -0.76 8.52 14.30; H120 -1.62 9.76 15.19; C121 0.66 11.31 16.78; H122 0.04 12.16 16.46; H123 1.61 11.70 17.14; H124 0.16 10.83 17.62; Mo125 4.29 13.14 16.34; O126 3.87 13.91 17.76; O127 2.89 13.25 15.40; Cl128 4.79 11.08 17.19; Cl129 5.90 14.52 15.56", "the saddle": "Si74 1.33 10.53 12.68; O98 1.55 10.67 14.31; O104 4.60 11.57 14.03; Si112 0.98 8.89 15.79; C113 1.75 7.20 15.70; H114 0.94 6.46 15.64; H115 2.37 7.05 14.82; H116 2.35 7.03 16.58; C117 -0.64 8.91 14.90; H118 -1.26 8.18 15.44; H119 -0.62 8.60 13.86; H120 -1.14 9.87 14.97; C121 0.59 9.44 17.52; H122 0.03 10.38 17.54; H123 1.45 9.52 18.18; H124 -0.08 8.65 17.90; Mo125 2.63 11.96 15.53; O126 1.38 12.19 16.62; O127 2.50 13.27 14.45; Cl128 3.42 9.64 16.13; Cl129 4.35 12.68 16.87", "the path's end": "Si74 1.30 10.63 12.39; O98 1.74 11.19 13.85; O104 4.63 11.65 14.17; Si112 0.89 7.81 16.55; C113 1.19 5.98 16.53; H114 0.32 5.44 16.92; H115 1.37 5.61 15.52; H116 2.05 5.73 17.15; C117 -0.62 8.41 15.65; H118 -1.52 7.92 16.03; H119 -0.56 8.23 14.58; H120 -0.73 9.49 15.80; C121 1.03 8.51 18.26; H122 0.97 9.59 18.25; H123 1.97 8.21 18.73; H124 0.21 8.13 18.87; Mo125 2.48 11.65 15.52; O126 1.16 11.39 16.53; O127 2.61 13.34 15.46; Cl128 2.54 8.58 15.43; Cl129 4.17 11.05 16.99"}, "run_times": ["search for the lowest product with the learned potential PET-MAD and D3(BJ), 2 runs (129 to 134 atoms): 570 to 604 s each on 16 vCPUs (AMD EPYC).", "first guesses at the step's saddles with the learned potential PET-MAD and D3(BJ), 2 runs (129 to 134 atoms): 273 to 744 s each on 16 vCPUs (AMD EPYC, Intel Xeon).", "relaxations with a learned potential, and not DFT, 3 runs (115 to 129 atoms): 31 to 51 s each on one shared H100.", "checks of the proposed structures with the learned potential PET-MAD and D3(BJ), 3 runs (129 to 134 atoms): 56 to 445 s each on 8 vCPUs (AMD EPYC, Intel Xeon).", "r²SCAN+rVV10 relaxation in our DFT code, with the learned potential PET-MAD choosing the steps, 16 runs (112 to 129 atoms): 32 to 221 s each on 16 vCPUs (AMD EPYC, Intel Xeon).", "r²SCAN+rVV10 single point in our DFT code, with a search for lower electronic states, 19 runs (112 to 129 atoms): 43 to 254 s each on 16 vCPUs (AMD EPYC, Intel Xeon, Intel Xeon 6975P-C).", "r²SCAN+rVV10 relaxation of a molecule in our DFT code, with the learned potential PET-MAD choosing the steps, 3 runs (5 to 22 atoms): 17 to 182 s each on 8 vCPUs (AMD EPYC, Intel Xeon).", "r²SCAN+rVV10 single point of a molecule in our DFT code, with a search for lower electronic states, 3 runs (5 to 22 atoms): 25 to 52 s each on 8 vCPUs (AMD EPYC).", "search for the step's paths with the learned potential PET-MAD and D3(BJ) (129 atoms): 6,501 s on 16 vCPUs (AMD EPYC).", "searches for saddles and their ends with a learned potential, and not DFT, 3 runs (129 atoms): 28 to 204 s each on one shared H100.", "turning groups about their bonds, with no energies: 3 s on 4 vCPUs (AMD EPYC).", "r²SCAN+rVV10 search for saddles and their ends in our DFT code, with the learned potential PET-MAD choosing the steps (129 atoms): 9,100 s on 16 vCPUs (Intel Xeon).", "rev-vdW-DF2 single point of a molecule in our DFT code, with a search for lower electronic states, 2 runs (5 to 14 atoms): 18 to 116 s each on 8 vCPUs (AMD EPYC, Intel Xeon).", "RPBE single point of a molecule in our DFT code, with a search for lower electronic states, 2 runs (5 to 14 atoms): 9 to 68 s each on 8 vCPUs (AMD EPYC, Intel Xeon).", "HSE06-D3(BJ) single point of a molecule in our DFT code, with a search for lower electronic states, 2 runs (5 to 14 atoms): 19 to 166 s each on 8 vCPUs (AMD EPYC, Intel Xeon).", "ωB97M-V single point of a molecule in our DFT code, with a search for lower electronic states, 2 runs (5 to 14 atoms): 39 to 423 s each on 8 vCPUs (AMD EPYC, Intel Xeon).", "rev-vdW-DF2 single point in our DFT code, with a search for lower electronic states (124 atoms): 80 s on 16 vCPUs (AMD EPYC).", "RPBE single point in our DFT code, with a search for lower electronic states (124 atoms): 28 s on 16 vCPUs (AMD EPYC).", "HSE06-D3(BJ) single point in our DFT code, with a search for lower electronic states (124 atoms): 18 s on one H200.", "ωB97M-V single point in our DFT code, with a search for lower electronic states (124 atoms): 26 s on one H200.", "rev-vdW-DF2 single points on 4 structures in our DFT code, with a search for lower electronic states (129 atoms): 145 s on 16 vCPUs (AMD EPYC).", "RPBE single points on 4 structures in our DFT code, with a search for lower electronic states (129 atoms): 124 s on 16 vCPUs (AMD EPYC).", "HSE06-D3(BJ) single points on 4 structures in our DFT code, with a search for lower electronic states (129 atoms): 1,580 s on 16 vCPUs (Intel Xeon Platinum 8488C).", "ωB97M-V single points on 4 structures in our DFT code, with a search for lower electronic states (129 atoms): 5,572 s on 16 vCPUs (Intel Xeon 6975P-C).", "r²SCAN+rVV10 force constants by finite differences in our DFT code, 5 runs (115 to 129 atoms): 651 to 3,363 s each on 16 vCPUs (AMD EPYC, Intel Xeon).", "r²SCAN+rVV10 force constants by finite differences in our DFT code, 2 runs (5 to 14 atoms): 70 to 1,233 s each on 8 vCPUs (AMD EPYC, Intel Xeon)."]}